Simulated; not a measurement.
{"material": "amorphous Si₀.₉Ba₀.₁O₁.₉ on 4H-SiC", "family": "amorphous insulators on GaN and silicon carbide", "design": {"channel": "4H-SiC", "host": "Si", "guest": "Ba", "share": 0.1, "nitrogen": 0}, "what": "one cell of amorphous Si₀.₉Ba₀.₁O₁.₉", "formula": "Ba4O74Si35", "method": "Quenched from the melt with the learned potential PET-MAD, which also gave the vibrations, and relaxed with its cell in r²SCAN (our DFT code). The gap with vibrations is from one snapshot, so its difference from the gap at rest is noisy. A gap is at Γ. It passes over one filled level for every 20 anions, and up to as many empty ones that are spread over fewer than ten atoms. The optical permittivity is from r²SCAN in VASP.", "check_against_measurements": {"summary": "Barriers for holes were compared with 18 photoemission values from three groups, mostly of simple oxides on GaN. A change of insulator within one group's values was 0.63 eV off, against 1.03 eV for predicting no change, but among the metal oxides alone it was hardly better than predicting no change. Barriers for electrons failed the same check (1.6 eV off, no better than no change), and oxynitrides, the interface's own dipole and the other properties are unchecked.", "properties": {"barrier for holes": {"bar": "missed, with an error in a change of 0.63 eV, where 0.5 was allowed and predicting no change gives 1.03", "least_change_taken_as_resolved": "0.65 eV"}}, "failed": {"barrier for electrons": "an error in a change of 1.63 eV, against a bar of 0.50 and 1.60 for predicting no change"}}, "known_limit": "Against 12 measured cases on GaN and SiC, ten of this method's conduction edges were within about 0.8 eV, as often high as low. MgO's was about 3 eV too low, and that of an oxide of Al and Ti 1.5 eV too high. So a change in the barrier for electrons between insulators was no better than predicting none.", "caveats": ["By our own rule, a cell is partly crystallised if its cations' strongest Bragg peak is over half a perfect crystal's. Glassy ones have 0.15 to 0.4 of it, and some lie between.", "The hybrid's gaps of these glasses can miss those of real films by about 2 eV either way. Silica's is 9.9 eV against a measured 8.9 (Afanas'ev and Stesmans, 2000), and MgO's barriers on GaN are 2.3 eV for holes and 0.1 for electrons, against a measured 1.2 and 2.8 (Supardan and colleagues, 2019)."], "quench_ps": 13.8, "partly_crystallised": false, "density_g_cm3": 2.663, "optical_permittivity_zz": 2.274, "gap_ev": {"r2scan": 5.237, "hse06": 6.311, "dielectric_dependent_pbe0": 8.939, "dielectric_dependent_pbe0_with_vibrations": 8.646}, "cations": {"Ba": {"anions_around": 5.75, "median_bond_angstrom": 2.788}, "Si": {"anions_around": 4.057, "median_bond_angstrom": 1.623}}, "largest_force_left_ev_angstrom": 0.044, "structure_from_learned_potential": {"lattice_angstrom": [[11.953, 0.0, 0.0], [0.0, 11.953, 0.0], [0.0, 0.0, 11.953]], "sites_fractional": [["O", 0.8821, 0.6132, 0.6438], ["Ba", 0.1947, 0.6469, 0.5121], ["Si", 0.8132, 0.9929, 0.0636], ["O", 0.7313, 0.5821, 0.4949], ["O", 0.6449, 0.2926, 0.0325], ["O", 0.118, 0.7659, 0.6775], ["Si", 0.9591, 0.9371, 0.2449], ["Si", 0.6291, 0.1564, 0.0034], ["O", 0.2495, 0.9901, 0.3118], ["Si", 0.4388, 0.8437, 0.9299], ["O", 0.7227, 0.9527, 0.4781], ["O", 0.3087, 0.8328, 0.8939], ["Si", 0.2525, 0.1995, 0.5711], ["Si", 0.1206, 0.5061, 0.1305], ["Si", 0.7764, 0.8439, 0.4166], ["O", 0.1375, 0.4478, 0.0078], ["O", 0.0016, 0.8282, 0.1775], ["O", 0.6274, 0.5547, 0.3119], ["O", 0.5155, 0.0904, 0.7019], ["O", 0.4428, 0.4739, 0.6307], ["O", 0.2441, 0.5104, 0.1851], ["O", 0.3661, 0.3238, 0.7745], ["Si", 0.1139, 0.7553, 0.1754], ["O", 0.4901, 0.9563, 0.8751], ["O", 0.5777, 0.6561, 0.6923], ["O", 0.6673, 0.0769, 0.2998], ["O", 0.3686, 0.7934, 0.266], ["O", 0.9442, 0.5615, 0.4389], ["Si", 0.344, 0.418, 0.2007], ["Si", 0.2696, 0.8556, 0.3391], ["O", 0.9573, 0.2334, 0.2786], ["O", 0.6029, 0.1393, 0.4973], ["O", 0.3465, 0.1044, 0.8255], ["Si", 0.7657, 0.1069, 0.7876], ["Si", 0.8184, 0.8598, 0.8389], ["O", 0.7099, 0.7776, 0.8298], ["O", 0.2066, 0.8003, 0.0888], ["Si", 0.4735, 0.6123, 0.617], ["Si", 0.6223, 0.002, 0.1977], ["O", 0.3828, 0.245, 0.5764], ["Ba", 0.2975, 0.8904, 0.6685], ["Si", 0.4866, 0.0868, 0.8377], ["O", 0.1651, 0.7689, 0.3017], ["O", 0.1881, 0.2044, 0.3158], ["O", 0.101, 0.7815, 0.9011], ["O", 0.8435, 0.9062, 0.9648], ["O", 0.9272, 0.3349, 0.4697], ["Si", 0.0054, 0.4437, 0.4738], ["O", 0.6528, 0.1038, 0.8678], ["O", 0.0502, 0.0018, 0.3188], ["Si", 0.1016, 0.3232, 0.968], ["Si", 0.5992, 0.1694, 0.6289], ["O", 0.5433, 0.6888, 0.1629], ["O", 0.6669, 0.494, 0.1055], ["O", 0.0159, 0.3329, 0.8667], ["Si", 0.8825, 0.3376, 0.8466], ["Si", 0.9366, 0.2109, 0.4114], ["O", 0.0449, 0.4716, 0.6034], ["Si", 0.6326, 0.6348, 0.4204], ["Si", 0.5771, 0.5585, 0.1886], ["O", 0.0434, 0.1448, 0.4586], ["Si", 0.8538, 0.6324, 0.5154], ["O", 0.7623, 0.1152, 0.0336], ["O", 0.9217, 0.7934, 0.7868], ["O", 0.3201, 0.3784, 0.331], ["O", 0.6255, 0.5606, 0.8834], ["O", 0.5642, 0.0865, 0.1073], ["O", 0.831, 0.3451, 0.1502], ["O", 0.0369, 0.2575, 0.0699], ["O", 0.3612, 0.678, 0.6384], ["O", 0.5665, 0.2982, 0.663], ["Si", 0.6127, 0.6777, 0.8245], ["Si", 0.705, 0.079, 0.4291], ["O", 0.5383, 0.9095, 0.2468], ["O", 0.2825, 0.8355, 0.469], ["O", 0.1999, 0.3069, 0.5114], ["O", 0.8784, 0.4214, 0.7408], ["O", 0.4619, 0.4866, 0.1823], ["Si", 0.475, 0.8059, 0.1859], ["O", 0.8462, 0.2078, 0.8299], ["Si", 0.1497, 0.0808, 0.3813], ["Ba", 0.302, 0.1052, 0.1038], ["O", 0.7157, 0.9292, 0.1336], ["Si", 0.9612, 0.3134, 0.1717], ["O", 0.6724, 0.7607, 0.3831], ["Si", 0.7407, 0.3862, 0.0597], ["O", 0.178, 0.9894, 0.9793], ["O", 0.1111, 0.4312, 0.3868], ["O", 0.7267, 0.1499, 0.6665], ["O", 0.8128, 0.3994, 0.9455], ["Si", 0.0453, 0.7364, 0.7856], ["O", 0.0751, 0.6314, 0.1375], ["O", 0.8532, 0.895, 0.3189], ["Si", 0.1916, 0.8596, 0.9654], ["O", 0.8593, 0.7651, 0.4904], ["O", 0.0265, 0.4303, 0.1922], ["O", 0.2021, 0.1938, 0.6973], ["O", 0.5153, 0.6271, 0.486], ["Si", 0.2037, 0.3272, 0.3785], ["O", 0.2348, 0.085, 0.5013], ["O", 0.5023, 0.7376, 0.8823], ["Ba", 0.4796, 0.4239, 0.9458], ["O", 0.4974, 0.1803, 0.9399], ["O", 0.2097, 0.255, 0.9179], ["Si", 0.2785, 0.2188, 0.8065], ["O", 0.9161, 0.0196, 0.1467], ["O", 0.0296, 0.5961, 0.7936], ["O", 0.3425, 0.3207, 0.1119], ["Si", 0.4383, 0.3421, 0.6554], ["O", 0.8087, 0.9806, 0.772], ["O", 0.8198, 0.1492, 0.4345], ["Si", 0.9614, 0.5221, 0.7031], ["O", 0.4429, 0.8563, 0.0642]]}, "structure_after_r2scan": {"lattice_angstrom": [[12.299, -0.307, 0.631], [-0.307, 11.306, -0.289], [0.631, -0.289, 12.228]], "sites_fractional": [["O", 0.8601, 0.609, 0.6285], ["Ba", 0.2372, 0.6185, 0.5457], ["Si", 0.8116, 0.996, 0.0671], ["O", 0.7371, 0.5741, 0.4648], ["O", 0.6536, 0.2955, 0.0304], ["O", 0.1427, 0.7515, 0.698], ["Si", 0.9616, 0.9497, 0.2313], ["Si", 0.639, 0.1487, 0.0103], ["O", 0.2417, 0.9874, 0.3248], ["Si", 0.4361, 0.8169, 0.9414], ["O", 0.705, 0.9523, 0.4768], ["O", 0.316, 0.7586, 0.9227], ["Si", 0.2518, 0.2116, 0.568], ["Si", 0.1273, 0.4958, 0.1362], ["Si", 0.7813, 0.8547, 0.4105], ["O", 0.1352, 0.4458, 0.0094], ["O", 0.9865, 0.8145, 0.1935], ["O", 0.6041, 0.5473, 0.3083], ["O", 0.5235, 0.0774, 0.7243], ["O", 0.4484, 0.4849, 0.6223], ["O", 0.2483, 0.5007, 0.1762], ["O", 0.3517, 0.3443, 0.7739], ["Si", 0.1045, 0.7597, 0.1875], ["O", 0.4519, 0.9415, 0.8794], ["O", 0.5946, 0.6562, 0.694], ["O", 0.6536, 0.0898, 0.3155], ["O", 0.3531, 0.7838, 0.2677], ["O", 0.9509, 0.5762, 0.4264], ["Si", 0.3454, 0.4102, 0.19], ["Si", 0.2559, 0.8474, 0.35], ["O", 0.9314, 0.2177, 0.266], ["O", 0.6007, 0.1449, 0.524], ["O", 0.3475, 0.1239, 0.8336], ["Si", 0.7705, 0.1039, 0.7908], ["Si", 0.8319, 0.8633, 0.8317], ["O", 0.7356, 0.7636, 0.8168], ["O", 0.187, 0.8279, 0.096], ["Si", 0.4931, 0.6303, 0.6227], ["Si", 0.6182, 0.01, 0.2102], ["O", 0.383, 0.2488, 0.5755], ["Ba", 0.2942, 0.9088, 0.6806], ["Si", 0.4693, 0.0788, 0.852], ["O", 0.1482, 0.7724, 0.3075], ["O", 0.1859, 0.2168, 0.3196], ["O", 0.1005, 0.738, 0.9157], ["O", 0.8282, 0.9114, 0.9584], ["O", 0.9382, 0.341, 0.4506], ["Si", 0.0106, 0.4609, 0.459], ["O", 0.6725, 0.0806, 0.8869], ["O", 0.0699, 0.0237, 0.265], ["Si", 0.0842, 0.3243, 0.958], ["Si", 0.6015, 0.1722, 0.6537], ["O", 0.5421, 0.694, 0.1682], ["O", 0.6759, 0.5093, 0.1028], ["O", 0.0199, 0.3496, 0.8554], ["Si", 0.8898, 0.3439, 0.8428], ["Si", 0.9269, 0.2063, 0.3992], ["O", 0.034, 0.4883, 0.5878], ["Si", 0.6427, 0.6341, 0.4067], ["Si", 0.5743, 0.5599, 0.1852], ["O", 0.0209, 0.1283, 0.4392], ["Si", 0.8492, 0.6367, 0.5022], ["O", 0.7676, 0.1244, 0.0489], ["O", 0.9511, 0.8159, 0.7958], ["O", 0.33, 0.392, 0.324], ["O", 0.642, 0.5418, 0.8642], ["O", 0.5708, 0.087, 0.1186], ["O", 0.8275, 0.362, 0.1521], ["O", 0.0065, 0.2546, 0.0527], ["O", 0.3897, 0.706, 0.6555], ["O", 0.5522, 0.3031, 0.6855], ["Si", 0.6311, 0.6679, 0.8198], ["Si", 0.6928, 0.0857, 0.437], ["O", 0.5244, 0.9155, 0.255], ["O", 0.2671, 0.8251, 0.4748], ["O", 0.2153, 0.3306, 0.5149], ["O", 0.8731, 0.409, 0.732], ["O", 0.4653, 0.4787, 0.1615], ["Si", 0.4647, 0.8069, 0.1906], ["O", 0.8561, 0.2048, 0.8326], ["Si", 0.1425, 0.0853, 0.373], ["Ba", 0.2516, 0.0866, 0.0952], ["O", 0.718, 0.9335, 0.1526], ["Si", 0.9451, 0.3097, 0.1689], ["O", 0.6975, 0.7571, 0.3566], ["Si", 0.7484, 0.3951, 0.0606], ["O", 0.207, 0.9537, 0.9204], ["O", 0.1292, 0.4503, 0.3881], ["O", 0.7226, 0.1631, 0.6886], ["O", 0.8278, 0.4124, 0.9485], ["Si", 0.051, 0.7288, 0.7969], ["O", 0.0845, 0.6255, 0.1454], ["O", 0.8633, 0.9349, 0.3296], ["Si", 0.1988, 0.8226, 0.9597], ["O", 0.8505, 0.7784, 0.4865], ["O", 0.0331, 0.4138, 0.2038], ["O", 0.2085, 0.1892, 0.6968], ["O", 0.5374, 0.6512, 0.494], ["Si", 0.2142, 0.3426, 0.3827], ["O", 0.209, 0.101, 0.4962], ["O", 0.529, 0.7301, 0.8962], ["Ba", 0.496, 0.4065, 0.9399], ["O", 0.509, 0.1671, 0.9491], ["O", 0.1869, 0.2448, 0.9124], ["Si", 0.2715, 0.2261, 0.8049], ["O", 0.9232, 0.0106, 0.1261], ["O", 0.9961, 0.5939, 0.7846], ["O", 0.3379, 0.2989, 0.1086], ["Si", 0.4359, 0.35, 0.6575], ["O", 0.8211, 0.9776, 0.7567], ["O", 0.8064, 0.1603, 0.4441], ["Si", 0.9388, 0.5264, 0.6866], ["O", 0.4398, 0.8504, 0.0717]]}, "run_times": ["r²SCAN and HSE06 on the channel's crystal in our DFT code (8 atoms): 8 s on 16 vCPUs (Intel Xeon).", "melt, quench and vibrations of the glass with PET-MAD, 6 runs (113 atoms): 2,093 to 2,197 s each on 4 vCPUs (AMD EPYC).", "r²SCAN relaxation of the glass in our DFT code, 6 runs (113 atoms): 228 to 357 s each on 16 vCPUs (AMD EPYC, Intel Xeon).", "levels of the glass in our DFT code, once with HSE06 and twice with dielectric-dependent PBE0, 6 runs (113 atoms): 229 to 503 s each on 16 vCPUs (AMD EPYC, Intel Xeon).", "melt and quench of the insulator on the channel with PET-MAD, 10 runs (287 atoms): 700 to 5,873 s each on 16 vCPUs (AMD EPYC, Intel Xeon).", "r²SCAN relaxation of the stack in our DFT code, 10 runs (383 atoms): 205 to 491 s each on 16 vCPUs (Intel Xeon)."]}